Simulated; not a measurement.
{"formula": "C12H8Br2CuN4Se2", "space_group": "P-1", "property": "orbital make-up of the electronic states", "method": {"name": "r²SCAN+rVV10, with Löwdin's projections of the states", "program": "our DFT code", "known_error": "In our tests on 61 crystals, our DFT code and VASP agreed within 0.05 eV on a centre and 1 point on a share nine times in ten, but another choice of orbitals often changes a share by 10 to 60% of itself, and typically moves a centre by 0.1 eV, or by 0.3 for an early metal's d and 0.7 for a metal's p."}, "notes": ["Our DFT code projects the states on free atoms' orbitals, made orthogonal by Löwdin's method, and our own script averages over energy, so counts and shares are approximate.", "A shell's centre is the mean energy of the middle 80% of its filled states, over all its element's atoms, and its marks are the means around their 10% and 90% points. Its count includes its share of the bonds, so a formally empty shell has one too.", "Energies are from the valence-band top, and states are counted down to −12 eV. A shell may have gaps between its marks, so its centre is a mean and needn't be a level. Weight in a distant band can pull a mark far out, and the centre too.", "The shares of the highest filled and the lowest empty state are means over any states that are degenerate with them. Those within 0.3 eV can differ, since a flatter band nearby can outweigh that state.", "The rest of the states lies in shells that aren't named, such as most elements' outer s, or in no orbital, as between the atoms. Most metals' empty p shells aren't projected on, so their neighbours' counts and shares take in part of that weight.", "These states are calculated without spin–orbit coupling, which would split Br 4p and Se 4p.", "The remaining notes are on the crystal's structure and ground state.", "Without a U, the gap in r²SCAN+rVV10 of a compound with moments on an open d shell can be several times too narrow.", "r²SCAN+rVV10 can choose the wrong magnetic order, or give one to a crystal that really has none."], "caution": "Some of these results are doubtful; see the notes after them.", "values": {"filled_shells": {"Cu 3d": {"electrons_per_atom": 9.4, "centre_eV": -2.39, "lower_mark_eV": -4.1, "upper_mark_eV": -1.0}, "C 2p": {"electrons_per_atom": 2.8, "centre_eV": -5.11, "lower_mark_eV": -10.0, "upper_mark_eV": -1.1}, "N 2p": {"electrons_per_atom": 3.6, "centre_eV": -4.38, "lower_mark_eV": -8.6, "upper_mark_eV": -1.3}, "H 1s": {"electrons_per_atom": 0.7, "centre_eV": -5.91, "lower_mark_eV": -10.0, "upper_mark_eV": -3.4}, "Se 4p": {"electrons_per_atom": 3.1, "centre_eV": -3.77, "lower_mark_eV": -7.9, "upper_mark_eV": -0.8}, "Br 4p": {"electrons_per_atom": 5.6, "centre_eV": -1.36, "lower_mark_eV": -3.4, "upper_mark_eV": -0.4}}, "shares_within_0.3_eV_of_the_valence_band_top_percent": {"Br 4p": 47, "Cu 3d": 23, "N 2p": 15, "C 2p": 5, "Se 4p": 3, "the rest": 7}, "shares_within_0.3_eV_of_the_conduction_band_bottom_percent": {"Cu 3d": 47, "Br 4p": 30, "N 2p": 11, "C 2p": 2, "Se 4p": 2, "the rest": 7}, "shares_of_the_highest_filled_state_percent": {"Br 4p": 47, "Cu 3d": 23, "N 2p": 16, "C 2p": 5, "Se 4p": 3, "the rest": 6}, "shares_of_the_lowest_empty_state_percent": {"Cu 3d": 47, "Br 4p": 29, "N 2p": 10, "C 2p": 3, "Se 4p": 3, "the rest": 8}}, "structure": {"cell": {"a": 8.284, "b": 9.558, "c": 10.189, "alpha": 94.29, "beta": 110.14, "gamma": 103.34}, "sites": [["Cu", "2i", 0.2392, 0.0356, 0.0281], ["C", "2i", 0.1323, 0.4702, 0.67], ["C", "2i", 0.1397, 0.4651, 0.8112], ["C", "2i", 0.1547, 0.3581, 0.5931], ["C", "2i", 0.1705, 0.3492, 0.877], ["C", "2i", 0.1844, 0.2347, 0.6571], ["C", "2i", 0.1919, 0.2294, 0.8007], ["C", "2i", 0.3089, 0.8243, 0.2334], ["C", "2i", 0.3108, 0.7949, 0.3713], ["C", "2i", 0.3467, 0.6646, 0.4171], ["C", "2i", 0.3517, 0.7262, 0.1479], ["C", "2i", 0.3835, 0.5713, 0.3301], ["C", "2i", 0.3888, 0.6035, 0.1972], ["N", "2i", 0.2071, 0.1193, 0.5924], ["N", "2i", 0.2174, 0.1058, 0.8465], ["N", "2i", 0.2694, 0.9483, 0.2017], ["N", "2i", 0.2788, 0.8956, 0.4487], ["H", "2i", 0.1105, 0.5664, 0.6247], ["H", "2i", 0.1208, 0.5569, 0.8676], ["H", "2i", 0.1516, 0.36, 0.486], ["H", "2i", 0.1759, 0.3462, 0.984], ["H", "2i", 0.3469, 0.6448, 0.5205], ["H", "2i", 0.3583, 0.7502, 0.0473], ["H", "2i", 0.4115, 0.4708, 0.3617], ["H", "2i", 0.4256, 0.5285, 0.1348], ["Se", "2i", 0.2396, 0.0394, 0.3509], ["Se", "2i", 0.2361, 0.9887, 0.7068], ["Br", "2i", 0.0044, 0.8121, 0.8904], ["Br", "2i", 0.4981, 0.2395, 0.1567]], "relaxed_in": "r²SCAN+rVV10", "starting_structure": "a measured one from the Crystallography Open Database"}, "ground_state": {"method": "r²SCAN+rVV10", "program": "our DFT code", "energy_above_hull_meV_per_atom": 331, "magnetic_order": "antiferromagnetic", "kind_of_order_is_decided_in_this_method": false}, "notes_on_the_results": {"notes": ["What a shell has below the lowest energy that is counted, as in the 2s bands of N, O and F, is left out, so its count can be short. That limit may run through a band here, so the marks and centres of H 1s may depend on it.", "The remaining notes are on the crystal's structure and ground state.", "The magnetic order is undecided, since the lowest states are too close to rank with confidence.", "The gap depends on the order: in r²SCAN+rVV10 and on the same k-points, another state, with a net moment of 1.0 μB per formula unit, has a gap that is 0.05 eV narrower."]}, "run_times": {"this_property": ["Our DFT code, r²SCAN+rVV10 single point with density of states (58 atoms, 36 k-points, 288-point k-mesh for the density of states, spin-polarised): 23 min on 16 vCPUs (Intel Xeon)."]}}